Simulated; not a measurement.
{"film": "ZrAl3", "face": "D0₂₃-ZrAl₃(110)", "precursor": "ZrBr4", "co_reactants": ["AlCl3", "H2"], "about": "A calculated cycle of thermal atomic layer deposition (ALD), in growth on one face of the film itself, so it says nothing of nucleation on another material. Its values are calculated, and use a measurement only where they say so. The precursor and the process may never have been tried, and volatility wasn't calculated. * marks an adsorbed species, (g) a gas and (s) a solid. Formulas show which atoms are joined, and no multiple bonds.", "caveat": "In rev-vdW-DF2's tests of this slab with Cl, CO and an adatom, a finer k-mesh than the energies' moved an energy of adsorption by up to 0.03 eV (1.9%), a wider cell (where the site was the same) by 0.01 eV (0.7%), and more held layers by 0.05 eV (3.6%), where the percentages are of those energies' mean size. The film is taken to be this form of the crystal, though it may grow in another, or be amorphous.", "series": ["Thermal ALD on D0₂₃-ZrAl₃(110) with AlCl3 and then H2, in which the metal's precursor changes", "Thermal ALD on D0₂₃-ZrAl₃(110) from ZrBr4, in which the co-reactant changes", "Thermal ALD from ZrBr4 and AlCl3 and then H2, in which the film or its face changes"], "conditions": "ZrBr4 at 10 Pa for 2 s, then AlCl3 at 100 Pa for 10 s, then H2 at 100 Pa for 10 s, each followed by 5 s in vacuum. Single AlCl3 units are in equilibrium with larger molecules, which are taken to land as such units with no barrier.", "method": {"slab": "The slab was cut from the crystal at rev-vdW-DF2's lattice (a = 4.007, c = 17.296 Å), and is 8.6 Å thick, with its lowest 57% of atoms held and Al outermost. In rev-vdW-DF2 it had the lowest surface energy of 26 endings of 5 low-index faces that aren't polar, each in its smallest cell, at chemical potentials midway between those of the film's equilibria with its two neighbouring solids.", "dft": "Plane-wave PAW DFT in our DFT code. Each adsorbed fragment and each step was calculated alone on a slab about 11 to 14 Å wide. Learned potentials proposed poses and paths, and rev-vdW-DF2 gave the structures and the adsorbates' harmonic vibrations. r²SCAN+rVV10, optB88-vdW and RPBE are single points on those. optB88-vdW is close kin to rev-vdW-DF2, so their agreement shows little. RPBE has no dispersion, and can leave a molecule unbound on those structures, which acts as a false barrier to its landing, so its kinetics means little for bulky precursors.", "network": "The steps were listed by rule: the loss of each ligand, the scissions of small fragments, chosen transfers of H and of ligands, and the ways to volatile products. A step outside that list may be faster. A metal complex or silane that any of our cycles doses is taken only in the pose in which it lands, even where a step makes it on the face. Some have a form that is lower by 0.2 to about 2 eV, so such a step can be far too slow. The co-reactant by itself runs on all this cycle's steps, which depend on the precursor's ligands, so its own deposit, and whether growth counts as self-limited, can differ greatly between cycles on one face.", "rates": "Harmonic transition-state theory, on the adsorbates' own modes less a saddle's lowest, with those under 50 cm⁻¹ raised to that, and ideal gases with their full entropy. There's no tunnelling, and equivalent paths count once. Diffusion and a molecule's landing in its adsorbed state are assumed to have no barrier. An atom joins or leaves a solid, with no barrier, as a bare adatom. On a flat face a lone one usually lies well above the solid, so the last ligand may leave more easily at a real step or island. A metal atom can also do so with one of the face's O, as at a kink, and in a further run with one halogen. Either can give etching, which may or may not be real. Where DFT's layers of a compound film's own elements, or of Al or Zn, gather into islands, atoms also pass straight between those and the solids, which can speed etching as well as growth, though a step's values are a lone adatom's. Other atoms first have to leave theirs.", "simulation": "Our own mean-field rate equations, with 15 sites a nm² and nothing fitted to measurements, ran from the clean face for up to 100 cycles. Residues can go on building up for thousands, so even a growth that isn't marked as still changing may later fall, or stop. By-products never return, one with a metal, Si or B but no C or H leaves no faster than its vapour pressure in that functional allows (where it isn't also a reactant, and the calculated solids and 100 Pa of O2 can make it up; RPBE's is often many powers of ten above the others', and can give false etching), and the face keeps its structure. In a cycle, residues stay on top and block the face, and a solid that their chemical potentials favour is only noted. The precursor was also run by itself, on the steps that all its cycles on this face share, and once more with its metal's carbides, nitrides, oxides and phosphides free to grow and one atomic layer of the film within reach. Any carbon of its own can also become graphite, with no barrier, in a third such run, and in no other. In those three its own O, and its N except on a nitride, are crowded as its other fragments are. No other solid has a surface of its own, so the model can miss the growth of an oxide that ends a real window. The cycles ended sooner only where they repeated exactly, or were very slow to integrate. Any others are marked as still changing if their deposit varied by over 5% plus 0.005 atoms a nm² in the last 30, unless they swing. A swing's mean can depend on the time steps. The metal and each calculated compound of the film's two elements can grow, with no barrier to nucleation or to mixing, though a bare metal atom reaches a compound only through its pure solid, and one atomic layer of the earlier film can react in each cycle, or in the whole of a reactant's run by itself. Many windows rest on that depth. Bare foreign adatoms that are under 1e-20 a site name no solid, unless the face also holds islands of them, or bare carbon chains.", "crowding": "A fragment's binding weakens as in DFT's layers of it, or of one with the same two or more atoms other than H, and steeply beyond the densest, which a small cell can make too sharp for a large ligand. Any other, and NH3, is raised by the layer's spreading pressure times its van der Waals footprint, and if it's volatile by at most its binding. Any attraction in DFT's layers is left out, unless single atoms gather into islands. A gas with a calculated vapour pressure counts as volatile above 1e-4 Pa, a sharp switch that can itself start or stop the growth. Only this cycle's own layers lend their curves, so another cycle on this face may crowd the same fragment differently. A molecule that may lie on top of the layer takes almost no room, so one that evaporates slowly can pile up past a layer. A metal complex's saddle is raised as its reactants are, and any other by the mean of its two sides. There are no hydrogen bonds between unlike species, so NH3 and H2O are hindered too much. In 5678 of our rev-vdW-DF2 calculations of a fragment or a saddle in a layer of another, made after this rule was chosen, the mean rise was 0.52 eV, and 0.80 eV by this rule, whose mean error was 0.50 eV (77% of the rises' mean size). 40% of those layers were of O, CO, Cl or F, and 75% on pure metals. A full layer can jam, since a step's products need their whole size in it, which can give a false lack of growth. Growth can be very sensitive to those sizes: making one residue 7% smaller cut one cycle's a hundredfold, and giving fragments that differ only in H their own sizes, in place of one, moved some onsets by over 200 K, in several functionals alike. The model also assumes that H crowds only H, that bare metal atoms crowd only each other, that a co-reactant's own O, N, halogen, Si, B, Al or Zn species crowd only each other (but for O beside a halide or oxide precursor), and that all the rest crowd each other. In DFT's layers those groups do crowd each other. The assumption stands in for a real layer's defects and for reactions on top of it, so the groups' amounts can add up to more than a real face holds. One further run has a single group."}, "checks_against_measurements": ["This model missed our pass mark against published processes (70% of each outcome right, and temperatures within 50 K, better than guessing their median and 75% in order). So did an earlier version, whose cases guided its changes. It ran at its own doses, on flat faces, and is fitted to no case, but wasn't built blind to any. Growth counted, self-limited or not, at any temperature that the paper tried, unless one foreign solid stayed favoured. The figures are rev-vdW-DF2's. Its new cases are too few for a pass. Of 6 processes that grew the metal, it grew it in 3, but all of those are just old cases with one more dose. In 6 that grew an oxide or a nitride, it grew no metal, but nothing else either. For 7 precursors, its temperatures of decomposition were a mean 219 K from the published ones (42% of the absolute temperature; +162 K with its sign), or 120 K (23%; +40 K) if their carbon can become graphite, against 85 K for guessing their median. Many of the published ones are only upper bounds, and one is disputed. On the old cases, which are no test of the changes, it grew the metal in 19 of the 24 that did (RPBE in 4, and rev-vdW-DF2 in 2 if every adsorbate crowds every other), and wrongly in 3 of the 11 that didn't. It was off by 78 K (16%; +58 K) in 18 lowest reported temperatures of growth, against 47 K for guessing, and by 267 K (50%; +255 K) in 8 of decomposition, or 126 K (24%; +37 K) with graphite, against 86 K. Temperatures outside 50 to 650 °C count as those ends, and without graphite 9 of the 15 precursors didn't decompose below 650 °C. Most of the processes that grew the metal burn the ligands of Ru, Rh or Ir, and none confirms the model's growth from a chloride, or of a silicide or an aluminide.", "The model also missed our pass mark on published processes for Co, Cu, Ni, Pt, W and four nitrides, with no silicide or aluminide among them. They were listed beforehand, but the model was then changed after runs on closely related cycles, and a few weren't calculated. In rev-vdW-DF2 it grew the metal in 13 of 15 that did (7 if every adsorbate crowds every other, and 4 in RPBE), though two of those were only a Cu precursor's own decomposition. The count stayed at 13 until more of nitrogen's steps were added, which made it 14, but that came after these results had been seen, so the gain is no test. It grew the metal in just 2 of 12 more that had been set aside as poorer tests. It grew a conducting nitride in 2 of 10 that did, and only from 450 °C. Of 28 that gave an oxide, another nitride or nothing, it wrongly grew the conductor in 11 (4 with that crowding), and nothing in 14. With O₂ or O₃ as the only co-reactant, all 12 processes of Co, Cu, Ni and W really gave oxides, but it gave the metal in 7. It was off by a mean 122 K (23% of the absolute temperature; +89 K with its sign) in 11 lowest reported temperatures of growth, most of all on the nitrides, against 79 K for guessing their median. In 11 temperatures of decomposition, many only bounds and none on Cu or Ni, it was off by 264 K (51%; +264 K), or 135 K (26%; +84 K) with graphite, against 66 K. Those figures count as 650 °C the 2 that didn't grow below that, and the 7 that didn't decompose (1 with graphite).", "Against the tabulated enthalpies of 26 whole reactions of 12 precursors (halides, carbonyls and RuO₄), for each molecule of precursor, the mean absolute error was 1.57 eV (47% of the mean size) in rev-vdW-DF2, 1.59 (47%) in r²SCAN+rVV10, 1.94 (57%) in optB88-vdW and 1.76 (52%) in RPBE. Every one was too far uphill in every method, so the methods' spread doesn't show this error. VASP repeated three of them in all but RPBE, and was a further 0.05 to 0.36 eV uphill (2% to 13% of the error). In rev-vdW-DF2, 93 differences between them of over 0.3 eV (5.1 on average) were 15% off, and 95% had the right sign. So rev-vdW-DF2 missed our pass mark (0.5 eV and 15%). For 3 that burn two precursors' ligands, the mean absolute error was 5.53 eV (8.9% of the mean size) in rev-vdW-DF2, 4.46 (7.1%) in r²SCAN+rVV10, 5.67 (9.1%) in optB88-vdW and 4.88 (7.8%) in RPBE. So rev-vdW-DF2 missed our pass mark (the same).", "Against 15 barriers of small molecules on Ru, Rh, Ir and NiAl, derived from measurements (three are those of functionals that match molecular beams, one of them RPBE), the mean absolute error was 0.41 eV (46% of the mean size) in rev-vdW-DF2, 0.50 (55%) in r²SCAN+rVV10, 0.35 (39%) in optB88-vdW and 0.16 (18%) in RPBE. On average rev-vdW-DF2 put the 7 from the gas 0.56 eV (77%) too low, the 5 splittings on the surface 0.29 eV (31%) too low and the 3 recombinations 0.28 eV (22%) too high. In rev-vdW-DF2, 29 differences between them of over 0.2 eV (0.87 on average) were 58% off, and 86% had the right sign. So rev-vdW-DF2 missed our pass mark (0.2 eV and 25%, with differences under 50% off and 85% right in sign). RPBE met it. Trends between faces are barely tested. No measured case had a halogen, a precursor or a large ligand, or was on Mo or a silicide.", "Against 9 binding energies of H, O and small molecules on Ru, Rh and Ir, derived from measurements, the mean absolute error was 0.33 eV (29% of the mean size) in rev-vdW-DF2, 0.49 (43%) in r²SCAN+rVV10, 0.33 (29%) in optB88-vdW and 0.29 (25%) in RPBE. In rev-vdW-DF2, all of them were too strong. RPBE's error is mostly that of NH₃ and two alkanes, which it binds too weakly or not at all. In rev-vdW-DF2, 7 differences between them of over 0.2 eV (0.61 on average) were 25% off, and 100% had the right sign. So rev-vdW-DF2 missed our pass mark (0.2 eV and 25%, with differences under 50% off and 85% right in sign). Trends between faces are barely tested. No measured case had a halogen, a precursor or a large ligand, or was on Mo or a compound."], "this_network": {"fragments": 37, "steps": {"with a saddle": 44, "with an estimated top": 4, "dropped, since a fragment of theirs falls apart by itself": 3}, "layers": 6}, "how_steps_are_given": "Each functional's list is the reaction energy and the barrier (electronic, in eV), and log10 of the rate constant per second at 200, 300 and 400 °C. All are for the bare face, and count from reactants that lie apart, so crowding changes them. A rate is the constant times each reactant's coverage, and a landing's is for one site at its dose's pressure. The bonds and the prefactor are rev-vdW-DF2's, and the prefactor goes with the electronic barrier at 300 °C. The lists of fastest steps rank only scissions, chosen transfers and desorption, and not additions or most other reverse steps, which may be faster.", "cycle": {"simulation": "rev-vdW-DF2's at 400 °C", "outcome": "etching; a dose converts or removes nearly all of the main solid within reach, so the amounts may depend on that assumed depth", "route": "A closed route for one unit of film, which doesn't run at any useful rate. It's pieced together from the commonest steps in any of that simulation's cycles, with a preference for taking up a co-reactant and for ordinary by-products.", "net": {"reaction": "ZrBr4(g) + 13/6 [AlCl3]2(g) + 13/2 H2(g) → ZrAl3(s) + 4/3 AlBr3(g) + 13 HCl(g)", "electronic energy, and free energy at 200, 300 and 400 °C with each gas at 1 bar, in eV": {"rev-vdW-DF2": [15.31, 11.97, 11.28, 10.61], "r²SCAN+rVV10": [16.25, 12.9, 12.22, 11.55], "optB88-vdW": [16.54, 13.19, 12.5, 11.83], "RPBE": [14.24, 10.89, 10.2, 9.53]}, "agreement": "The functionals agree on the sign at 300 °C, where they differ by up to 2.30 eV, or 20% of its mean size."}, "doses": [{"dose": "ZrBr4", "sum": "17/6 ZrAl3(s) + ZrBr4(g) → 1/2 Zr2Al3(s) + 17/6 ZrAl2(s) + 4/3 AlBr3(g)", "steps": [{"step": "ZrBr4(g) → ZrBr4*", "rev-vdW-DF2": [-2.52, 0.0, 3.6, 3.6, 3.5], "r²SCAN+rVV10": [-2.67, 0.0, 3.6, 3.6, 3.5], "optB88-vdW": [-2.5, 0.0, 3.6, 3.6, 3.5], "RPBE": [-1.15, 0.0, 3.6, 3.6, 3.5]}, {"step": "ZrAl3(s) → ZrAl2(s) + Al*", "times": "17/6", "reaction_energy_eV": {"rev-vdW-DF2": 0.38, "r²SCAN+rVV10": 0.33, "optB88-vdW": 0.37, "RPBE": 0.32}}, {"step": "ZrBr4* + Al* → ZrBr3* + AlBr*", "note": "Its top is the highest of several saddles.", "rev-vdW-DF2": [0.71, 0.91, 3.1, 4.8, 6.0], "r²SCAN+rVV10": [0.74, 1.03, 1.9, 3.8, 5.1], "optB88-vdW": [0.7, 0.94, 2.8, 4.6, 5.8], "RPBE": [0.47, 0.85, 3.8, 5.4, 6.5], "bonds_at_the_saddle": "Zr–Br 3.49 Å, Br–Al 2.36 Å", "log10_prefactor": 12.8}, {"step": "ZrBr3* → ZrBr2* + Br*", "rev-vdW-DF2": [-0.26, 0.27, 9.8, 10.3, 10.7], "r²SCAN+rVV10": [-0.3, 0.29, 9.7, 10.2, 10.6], "optB88-vdW": [-0.25, 0.27, 9.9, 10.4, 10.7], "RPBE": [-0.43, 0.19, 10.7, 11.1, 11.3], "bonds_at_the_saddle": "Zr–Br 3.41 Å", "log10_prefactor": 12.7}, {"step": "ZrBr2* → ZrBr* + Br*", "rev-vdW-DF2": [0.09, 0.6, 5.7, 6.9, 7.7], "r²SCAN+rVV10": [0.1, 0.68, 5.0, 6.2, 7.1], "optB88-vdW": [0.09, 0.59, 5.9, 7.0, 7.8], "RPBE": [-0.03, 0.53, 6.6, 7.5, 8.2], "bonds_at_the_saddle": "Zr–Br 3.77 Å", "log10_prefactor": 12.2}, {"step": "ZrBr* → Zr* + Br*", "rev-vdW-DF2": [0.72, 1.14, 0.3, 2.4, 3.9], "r²SCAN+rVV10": [0.74, 1.23, -0.6, 1.6, 3.2], "optB88-vdW": [0.75, 1.13, 0.4, 2.5, 4.0], "RPBE": [0.8, 1.19, -0.2, 2.0, 3.5], "bonds_at_the_saddle": "Zr–Br 3.70 Å", "log10_prefactor": 12.4}, {"step": "Al* + Br* → AlBr*", "times": "1/3", "rev-vdW-DF2": [0.38, 0.61, 5.9, 7.0, 7.8], "r²SCAN+rVV10": [0.34, 0.7, 5.0, 6.3, 7.2], "optB88-vdW": [0.37, 0.59, 6.1, 7.2, 8.0], "RPBE": [0.3, 0.61, 5.9, 7.0, 7.8], "bonds_at_the_saddle": "Al–Br 2.96 Å", "log10_prefactor": 12.4}, {"step": "AlBr* + Br* → AlBr2*", "times": "4/3", "rev-vdW-DF2": [-0.08, 0.15, 10.9, 11.2, 11.4], "r²SCAN+rVV10": [-0.01, 0.24, 9.9, 10.3, 10.7], "optB88-vdW": [-0.09, 0.14, 11.0, 11.2, 11.4], "RPBE": [0.01, 0.21, 10.2, 10.6, 10.9], "bonds_at_the_saddle": "Al–Br 3.03 Å", "log10_prefactor": 12.5}, {"step": "AlBr2* + Br* → AlBr3*", "times": "4/3", "rev-vdW-DF2": [0.12, 0.14, 10.7, 11.0, 11.1], "r²SCAN+rVV10": [0.1, 0.14, 10.7, 11.0, 11.2], "optB88-vdW": [0.11, 0.13, 10.8, 11.0, 11.2], "RPBE": [0.21, 0.23, 9.8, 10.2, 10.5], "bonds_at_the_saddle": "Al–Br 2.92 Å", "log10_prefactor": 12.2}, {"step": "AlBr3* → AlBr3(g)", "times": "4/3", "rev-vdW-DF2": [2.38, 2.38, -7.9, -3.7, -0.7], "r²SCAN+rVV10": [2.46, 2.46, -8.8, -4.4, -1.4], "optB88-vdW": [2.33, 2.33, -7.4, -3.3, -0.4], "RPBE": [1.45, 1.45, 2.0, 4.5, 6.2], "log10_prefactor": 17.2}, {"step": "Zr* → Zr(s)", "reaction_energy_eV": {"rev-vdW-DF2": -0.55, "r²SCAN+rVV10": -0.43, "optB88-vdW": -0.56, "RPBE": -0.34}}, {"step": "2/3 Zr(s) + Al* → 1/3 Zr2Al3(s)", "times": "3/2", "reaction_energy_eV": {"rev-vdW-DF2": -0.89, "r²SCAN+rVV10": -1.02, "optB88-vdW": -0.87, "RPBE": -0.86}}]}, {"dose": "AlCl3", "sum": "1/2 Zr2Al3(s) + 17/6 ZrAl2(s) + 13/6 [AlCl3]2(g) → 23/6 ZrAl3(s) + 13 Cl*", "steps": [{"step": "[AlCl3]2(g) → 2 AlCl3*", "times": "13/6", "rev-vdW-DF2": [-3.17, 0.0, 4.6, 3.9, 2.5], "r²SCAN+rVV10": [-3.18, 0.0, 4.7, 4.5, 3.7], "optB88-vdW": [-3.1, 0.0, 4.7, 4.1, 2.8], "RPBE": [-1.85, 0.0, 2.6, 1.1, 0.0]}, {"step": "AlCl3* → AlCl2* + Cl*", "times": "13/3", "rev-vdW-DF2": [-0.02, 0.14, 11.3, 11.6, 11.8], "r²SCAN+rVV10": [0.03, 0.19, 10.8, 11.2, 11.4], "optB88-vdW": [0.02, 0.16, 11.1, 11.4, 11.6], "RPBE": [-0.08, 0.15, 11.2, 11.5, 11.7], "bonds_at_the_saddle": "Al–Cl 2.97 Å", "log10_prefactor": 12.8}, {"step": "AlCl2* → AlCl* + Cl*", "times": "13/3", "rev-vdW-DF2": [0.1, 0.26, 9.9, 10.4, 10.7], "r²SCAN+rVV10": [0.02, 0.29, 9.6, 10.2, 10.6], "optB88-vdW": [0.12, 0.26, 9.9, 10.4, 10.7], "RPBE": [0.02, 0.23, 10.2, 10.7, 11.0], "bonds_at_the_saddle": "Al–Cl 3.08 Å", "log10_prefactor": 12.7}, {"step": "AlCl* → Al* + Cl*", "times": "13/3", "rev-vdW-DF2": [-0.34, 0.27, 9.5, 10.0, 10.3], "r²SCAN+rVV10": [-0.29, 0.42, 7.9, 8.7, 9.2], "optB88-vdW": [-0.33, 0.27, 9.5, 10.0, 10.3], "RPBE": [-0.24, 0.37, 8.5, 9.1, 9.6], "bonds_at_the_saddle": "Al–Cl 2.81 Å", "log10_prefactor": 12.4}, {"step": "1/3 Zr2Al3(s) + Al* → 2/3 ZrAl3(s)", "times": "3/2", "reaction_energy_eV": {"rev-vdW-DF2": -0.47, "r²SCAN+rVV10": -0.51, "optB88-vdW": -0.44, "RPBE": -0.42}}, {"step": "ZrAl2(s) + Al* → ZrAl3(s)", "times": "17/6", "reaction_energy_eV": {"rev-vdW-DF2": -0.38, "r²SCAN+rVV10": -0.33, "optB88-vdW": -0.37, "RPBE": -0.32}}]}, {"dose": "H2", "sum": "13/2 H2(g) + 13 Cl* → 13 HCl(g)", "steps": [{"step": "H2(g) → H2*", "times": "13/2", "rev-vdW-DF2": [-0.06, 0.0, 5.8, 5.7, 5.7], "r²SCAN+rVV10": [-0.05, 0.0, 5.8, 5.7, 5.7], "optB88-vdW": [-0.07, 0.0, 5.8, 5.7, 5.7], "RPBE": [0.01, 0.01, 5.8, 5.7, 5.7]}, {"step": "H2* → 2 H*", "times": "13/2", "note": "Its top is the highest of several saddles.", "rev-vdW-DF2": [-0.5, 0.49, 5.4, 6.1, 6.6], "r²SCAN+rVV10": [-0.6, 0.51, 5.2, 6.0, 6.5], "optB88-vdW": [-0.48, 0.59, 4.4, 5.3, 5.9], "RPBE": [-0.38, 0.65, 3.7, 4.7, 5.4], "bonds_at_the_saddle": "H–H 1.08 Å", "log10_prefactor": 10.4}, {"step": "Cl* + H* → HCl*", "times": "13", "rev-vdW-DF2": [1.85, 1.92, -6.4, -2.9, -0.5], "r²SCAN+rVV10": [1.98, 2.08, -8.1, -4.3, -1.7], "optB88-vdW": [1.88, 1.98, -7.1, -3.5, -0.9], "RPBE": [1.66, 1.87, -6.0, -2.6, -0.2], "bonds_at_the_saddle": "Cl–H 1.48 Å", "log10_prefactor": 13.9}, {"step": "HCl* → HCl(g)", "times": "13", "rev-vdW-DF2": [0.26, 0.26, 11.2, 11.6, 11.8], "r²SCAN+rVV10": [0.25, 0.25, 11.3, 11.7, 11.9], "optB88-vdW": [0.29, 0.29, 11.0, 11.4, 11.6], "RPBE": [0.04, 0.04, 13.0, 13.1, 13.1], "log10_prefactor": 13.9}]}]}, "competing_reactions": {"fastest_steps_of_each_reactant_and_ligand": {"ZrBr4*": [{"step": "ZrBr4* + AlCl2* → AlBrCl2* + ZrBr3*", "rev-vdW-DF2": [0.4, 0.68, 5.2, 6.4, 7.3], "r²SCAN+rVV10": [0.44, 0.68, 5.2, 6.5, 7.4], "optB88-vdW": [0.38, 0.66, 5.4, 6.6, 7.5], "RPBE": [0.34, 0.8, 3.9, 5.4, 6.5], "bonds_at_the_saddle": "Zr–Br 3.11 Å, Br–Al 2.55 Å", "log10_prefactor": 12.4}, {"step": "ZrBr4* → ZrBr3* + Br*", "rev-vdW-DF2": [0.32, 0.79, 4.7, 6.1, 7.2], "r²SCAN+rVV10": [0.4, 0.94, 3.1, 4.8, 6.0], "optB88-vdW": [0.33, 0.76, 5.0, 6.4, 7.4], "RPBE": [0.18, 0.62, 6.4, 7.6, 8.4], "bonds_at_the_saddle": "Zr–Br 5.63 Å", "log10_prefactor": 13.1}, {"step": "ZrBr4* + Al* → ZrBr3* + AlBr*", "values": "as above"}, {"step": "ZrBr4* → ZrBr4(g)", "rev-vdW-DF2": [2.52, 2.52, -8.4, -3.9, -0.8], "r²SCAN+rVV10": [2.67, 2.67, -10.0, -5.2, -1.9], "optB88-vdW": [2.5, 2.5, -8.2, -3.7, -0.6], "RPBE": [1.15, 1.15, 6.3, 8.2, 9.5], "log10_prefactor": 18.3}], "AlCl3*": [{"step": "AlCl3* → AlCl2* + Cl*", "values": "as above"}, {"step": "AlCl3* → AlCl3(g)", "rev-vdW-DF2": [2.21, 2.21, -6.4, -2.5, 0.3], "r²SCAN+rVV10": [2.31, 2.31, -7.4, -3.3, -0.4], "optB88-vdW": [2.2, 2.2, -6.2, -2.3, 0.4], "RPBE": [1.38, 1.38, 2.5, 4.9, 6.5], "log10_prefactor": 17.0}, {"step": "ZrBr4* + AlCl3* → AlCl3* + ZrBr3* + Br*", "note": "No minimum was found for AlBrCl3*, whose pieces stand for it.", "rev-vdW-DF2": [0.32, -11.1, -6.9, -4.0], "r²SCAN+rVV10": [0.4, 2.4, -12.6, -8.1, -5.0], "optB88-vdW": [0.33, 2.25, -11.0, -6.8, -3.9], "RPBE": [0.18, 2.3, -11.5, -7.2, -4.2], "bonds_at_the_saddle": "Zr–Br 5.12 Å, Br–Al 2.92 Å", "log10_prefactor": 13.0}], "H2*": [{"step": "H2* → H2(g)", "rev-vdW-DF2": [0.06, 0.06, 11.4, 11.4, 11.3], "r²SCAN+rVV10": [0.05, 0.05, 11.5, 11.4, 11.4], "optB88-vdW": [0.07, 0.07, 11.3, 11.3, 11.2], "RPBE": [-0.01, 0.0, 12.1, 11.9, 11.8], "log10_prefactor": 11.9}, {"step": "H2* → 2 H*", "values": "as above"}, {"step": "H2* + Br* → HBr* + H*", "rev-vdW-DF2": [1.4, 1.53, -5.8, -3.0, -1.2], "r²SCAN+rVV10": [1.46, 1.61, -6.6, -3.8, -1.8], "optB88-vdW": [1.45, 1.59, -6.4, -3.6, -1.6], "RPBE": [1.44, 1.6, -6.4, -3.6, -1.7], "bonds_at_the_saddle": "H–H 1.73 Å, H–Br 1.47 Å", "log10_prefactor": 10.4}]}, "the_precursor_alone": {"about": "One dose and purge of the precursor on the clean face at 400 °C, in rev-vdW-DF2's simulation.", "gases_given_off_less_taken_up_per_nm2": {"ZrBr4(g)": -1.2, "AlBr3(g)": 0.87, "AlBr(g)": 0.32}, "left_on_each_nm2": {"Br*": 1.8}, "one_of_its_routes": "2 ZrAl3(s) + ZrBr4(g) → 3 ZrAl2(s) + 4 Br*", "steps": [{"step": "ZrBr4(g) → ZrBr4*", "values": "as above"}, {"step": "ZrBr4* → ZrBr3* + Br*", "values": "as above"}, {"step": "ZrBr3* → ZrBr2* + Br*", "values": "as above"}, {"step": "ZrBr2* → ZrBr* + Br*", "values": "as above"}, {"step": "ZrBr* → Zr* + Br*", "values": "as above"}, {"step": "Zr* → Zr(s)", "values": "as above"}, {"step": "ZrAl3(s) → ZrAl2(s) + Al*", "times": "2", "values": "as above"}, {"step": "1/2 Zr(s) + Al* → 1/2 ZrAl2(s)", "times": "2", "reaction_energy_eV": {"rev-vdW-DF2": -0.83, "r²SCAN+rVV10": -0.98, "optB88-vdW": -0.8, "RPBE": -0.8}}]}, "by_thermodynamics": {"about": "Each reactant's most favourable overall reaction by itself or with the film, whatever its rate, among the calculated solids and this network's gases, by rev-vdW-DF2's free energy at 300 °C.", "ZrBr4": "none", "AlCl3": {"reaction": "AlCl3(g) → 1/2 [AlCl3]2(g)", "electronic energy, and free energy at 200, 300 and 400 °C with each gas at 1 bar, in eV": {"rev-vdW-DF2": [-0.63, -0.22, -0.14, -0.06], "r²SCAN+rVV10": [-0.72, -0.3, -0.23, -0.15], "optB88-vdW": [-0.65, -0.24, -0.16, -0.08], "RPBE": [-0.46, -0.05, 0.03, 0.11]}, "agreement": "The functionals disagree on the sign at 300 °C, where they differ by up to 0.26 eV, or 186% of its mean size."}, "H2": "none"}, "decomposition_in_the_gas": {"method": "Single points in Gaussian bases in our DFT code, on PBE0-D3(BJ) structures, for the single steps that a search with the learned potential OrbMol-v2 found likeliest. Saddles have transition-state theory's rates, and bonds that break without one a ceiling, from rejoining at every collision. The rates are for 10 Pa of the vapour in 100 Pa of N2, and are forward ones alone, so less is lost where the products rejoin. Surfaces, chains and routes of several steps aren't counted, and can be far faster. Against 5 measured rates of silanes' and aluminium alkyls' eliminations at high pressure, the rates were off by a mean factor of 18.1 in ωB97M-V, 19.8 in PBE0-D3(BJ) and 86.0 in r²SCAN-D4. As free-energy barriers, in ωB97M-V, 8 differences between them of over 0.2 eV (0.68 on average) were 29% off, and 100% had the right sign. So ωB97M-V missed our pass mark (tenfold, with differences under 50% off and 85% right in sign). No transition metal's rate was checked, nor the slowing at low pressure. These rates aren't in the simulation.", "ZrBr4": {"fastest_at_400_°C": "ZrBr4 → ZrBr3 + Br", "log10 of a ceiling on the calculated channels' forward rate per second at 200, 300 and 400 °C": {"ωB97M-V": [-26.1, -18.9, -14.0], "PBE0-D3(BJ)": [-27.4, -20.0, -14.9], "r²SCAN-D4": [-28.3, -20.7, -15.5], "ωB97M(2)": [-27.6, -20.1, -15.0], "CCSD(T)": [-27.6, -20.1, -15.0]}}, "AlCl3": {"fastest_at_400_°C": "AlCl3 → AlCl2 + Cl", "log10 of a ceiling on the calculated channels' forward rate per second at 200, 300 and 400 °C": {"ωB97M-V": [-40.4, -30.4, -24.0], "PBE0-D3(BJ)": [-38.6, -28.8, -22.6], "r²SCAN-D4": [-38.8, -29.1, -22.9], "ωB97M(2)": [-39.3, -29.6, -23.4], "CCSD(T)": [-39.3, -29.6, -23.4]}, "notes_on_the_results": {"doubts": ["The splitting of Al2Cl6 isn't counted as decomposition. In ωB97M-V, 0.134% of the formula units in 10 Pa are single AlCl3 at 100 °C, and 99.8% at 400 °C. The total lacks their reactions with each other, and the oligomers' own channels."]}}, "H2": {"fastest_at_400_°C": "H2 → 2 H", "log10 of a ceiling on the calculated channels' forward rate per second at 200, 300 and 400 °C": {"ωB97M-V": [-39.8, -31.6, -25.8], "PBE0-D3(BJ)": [-38.0, -30.1, -24.5], "r²SCAN-D4": [-39.4, -31.3, -25.6], "ωB97M(2)": [-39.8, -31.6, -25.8], "CCSD(T)": [-40.2, -31.9, -26.1]}}}}, "simulated_growth": {"about": "Simulated every 25 °C. Growth is the metal's atoms a nm² in the last cycle, and counts from 0.15. It's unlimited, as in chemical vapour deposition, if it's over 30 or if a dose of the precursor by itself still deposits over a quarter as much after 200 to 1,900 s of it, on the shared steps, which lack any traps or routes that this cycle's add. That deposit may then still be changing, by tenfold or more. What one reactant deposits otherwise is named at about that share, and etching is a net loss of the metal. Such rates assume an endless supply of gas. Self-limited growth needn't be saturated, since the cycle may clear the residues that stop a reactant by itself. A window is where growth is self-limited, the metal's share of the deposit is within 9 at.% of the film's, the precursor doesn't go on depositing with its residues, and no foreign solid is named. One is named only if it's favoured at the end of every dose (in unlimited growth, of the precursor's), among the elements and the incomplete set of compounds, nearly all binary, that were calculated. The face also has to hold over one atom a nm² of each of its foreign elements, even if only in whole ligands, so a solid may be favoured within a window too. Of several, the one that gains most for each of its atoms is named, though another may be more stable. All four functionals put every checked deposition from a halide, a carbonyl or RuO4 too far uphill, by about half of its enthalpy's mean size, so a lack of growth, or etching, may be false even where they agree.", "doubt": "In rev-vdW-DF2 at 325 to 400 °C a dose converts or removes nearly all of the main solid in the one layer within reach, so with a deeper reach it might go on.", "rev-vdW-DF2": {"outcomes": {"50 °C": "no growth of ZrAl3", "75 °C": "no growth of ZrAl3, with solid ZrCl2 favoured", "100 °C": "no growth of ZrAl3", "125 to 200 °C": "no growth of ZrAl3, with solid ZrCl2 favoured", "225 to 275 °C": "no growth of ZrAl3", "300 °C": "etching", "325 to 650 °C": "etching; a dose converts or removes nearly all of the main solid within reach, so the amounts may depend on that assumed depth"}, "°C": [100, 150, 200, 250, 300, 350, 400], "Zr in a cycle": [0, 0, 0, 0, -0.19, -3.5, -3.8], "Al in a cycle": [-0.0093, 0, 0, -0.0064, -0.57, -10, -11], "Zr from the precursor alone": [0, 0, 0, 0, 0, 0, 0], "still_changing_in_the_last_cycle": "125 °C", "at_275_°C_where_the_cycles_give_no_growth": {"left_on_each_nm2": {"Cl*": 2.6, "Br*": 0.18}}}, "r²SCAN+rVV10": {"outcomes": {"50 to 125 °C": "no growth of ZrAl3", "150 to 225 °C": "no growth of ZrAl3, with solid ZrCl2 favoured", "250 to 400 °C": "no growth of ZrAl3", "425 to 450 °C": "etching", "475 to 650 °C": "etching; a dose converts or removes nearly all of the main solid within reach, so the amounts may depend on that assumed depth"}, "°C": [100, 150, 200, 250, 300, 350, 400], "Zr in a cycle": [0, 0, 0, 0, 0, 0, -0.05], "Al in a cycle": [0, 0, 0, 0, 0, 0, -0.15], "Zr from the precursor alone": [0, 0, 0, 0, 0, 0, 0], "still_changing_in_the_last_cycle": "150 °C", "at_400_°C_where_the_cycles_give_no_growth": {"left_on_each_nm2": {"Cl*": 1.7, "Al*": 0.087}}}, "optB88-vdW": {"outcomes": {"50 to 200 °C": "no growth of ZrAl3, with solid ZrCl2 favoured", "225 to 275 °C": "no growth of ZrAl3", "300 to 650 °C": "etching; a dose converts or removes nearly all of the main solid within reach, so the amounts may depend on that assumed depth"}, "°C": [100, 150, 200, 250, 300, 350, 400], "Zr in a cycle": [0, -0.0058, 0, -0.013, -0.88, -3.8, -3.8], "Al in a cycle": [-0.013, -0.018, 0, -0.04, -2.6, -11, -11], "Zr from the precursor alone": [0, 0, -0.0079, 0, 0, 0, 0], "still_changing_in_the_last_cycle": "100 to 125 °C", "where_the_film_loses_almost_only_Al,_which_can't_last": "75 °C", "at_275_°C_where_the_cycles_give_no_growth": {"left_on_each_nm2": {"Cl*": 2.5, "Br*": 0.082, "ZrCl4*": 0.059}}}, "RPBE": {"outcomes": {"50 to 225 °C": "no growth of ZrAl3", "250 to 275 °C": "etching", "300 to 650 °C": "etching; a dose converts or removes nearly all of the main solid within reach, so the amounts may depend on that assumed depth"}, "°C": [100, 150, 200, 250, 300, 350, 400], "Zr in a cycle": [0, 0, 0, -0.26, -3.8, -3.8, -3.8], "Al in a cycle": [0, 0, -0.014, -0.78, -11, -11, -11], "Zr from the precursor alone": [0, 0, 0.0066, 0, 0, -0.0076, "etches all within reach"], "still_changing_in_the_last_cycle": "100 °C", "at_225_°C_where_the_cycles_give_no_growth": {"left_on_each_nm2": {"Cl*": 1.2}}}, "rev-vdW-DF2, if every adsorbate crowds every other": {"50 to 275 °C": "no growth of ZrAl3", "300 °C": "etching", "325 to 650 °C": "etching; a dose converts or removes nearly all of the main solid within reach, so the amounts may depend on that assumed depth"}, "rev-vdW-DF2, if a metal atom can join or leave the film with one halogen, as at a kink": {"50 °C": "no growth of ZrAl3, with solid ZrCl2 favoured", "75 to 225 °C": "no growth of ZrAl3", "250 °C": "etching", "275 to 650 °C": "etching; a dose converts or removes nearly all of the main solid within reach, so the amounts may depend on that assumed depth"}}, "one_simulated_cycle": {"about": "Cycle 4 of rev-vdW-DF2's simulation at 400 °C, on each nm². Only the largest amounts are given.", "doses": [{"dose": "ZrBr4", "gases_given_off_less_taken_up": {"ZrBr4(g)": -1.3, "AlBr3(g)": 0.73, "AlCl3(g)": 0.73, "AlBr2Cl(g)": 0.36, "AlBrCl2(g)": 0.36, "ZrCl4(g)": 0.32, "AlBr(g)": 0.26}, "left_after_its_purge": {"Br*": 1.5, "Cl*": 0.77}, "change_in_solids": {"ZrAl3(s)": -3.7, "ZrAl2(s)": 3.5, "Zr2Al3(s)": 0.47, "ZrAl(s)": 0.029}}, {"dose": "AlCl3", "gases_given_off_less_taken_up": {"AlCl(g)": 24, "AlCl3(g)": -17, "ZrCl4(g)": 4.7, "AlBrCl2(g)": 1.5, "[AlCl3]2(g)": -0.19}, "left_after_its_purge": {"Cl*": 6.3}, "change_in_solids": {"ZrAl2(s)": -3.5, "Zr2Al3(s)": -0.47, "ZrAl3(s)": -0.09, "ZrAl(s)": -0.029}}, {"dose": "H2", "gases_given_off_less_taken_up": {"HCl(g)": 0.95, "H2(g)": -0.48}, "left_after_its_purge": {"Cl*": 5.4}, "change_in_solids": {}}]}, "simulated_window_up_to_400_°C": {"rev-vdW-DF2": "none", "r²SCAN+rVV10": "none", "optB88-vdW": "none", "RPBE": "none", "agreement": "No functional has one.", "rev-vdW-DF2, if every adsorbate crowds every other": "none", "rev-vdW-DF2, if a metal atom can join or leave the film with one halogen, as at a kink": "none"}}